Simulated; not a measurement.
{"formula": "VSi2", "space_group": "P6_422", "property": "relaxed structure and ground state", "method": {"name": "vdW-DF-cx", "program": "VASP 6.6.1", "in_general": "The crystal is relaxed with density functional theory in VASP, a plane-wave PAW code, using vdW-DF-cx, a nonlocal van der Waals functional, with spin. DFT starts from a learned potential's guess (PET-MAD or PET-OMat) where that lies near the starting structure, and from the starting structure too where the guess goes far. A few collinear magnetic orders are tried wherever a moment survives, and the relaxation keeps the starting symmetry unless such an order lowers it. All this is at 0 K, for perfectly ordered crystals, without zero-point energy, spin–orbit coupling or a Hubbard U. VASP gives the energies, forces and stresses, and our own optimiser moves the atoms and the cell, with the stress corrected for the finite cutoff."}, "structure": {"cell": {"a": 4.541, "c": 6.344}, "sites": [["V", "3c", 0.5, 0, 0], ["Si", "6i", 0.1632, 0.3264, 0]], "relaxed_in": "vdW-DF-cx", "starting_structure": "a measured one from the Crystallography Open Database", "before_relaxation": {"space_group": "P6_422", "cell": {"a": 4.573, "c": 6.374}, "sites": [["V", "3c", 0.5, 0, 0], ["Si", "6i", 0.1626, 0.3252, 0]]}}, "values": {"volume_Å3_per_atom": 12.59, "density_g_per_cm3": 4.71, "formation_energy_eV_per_atom": -0.533, "band_gap_eV": 0.0, "magnetic_order": "none"}, "measured": ["Measured at an unlisted temperature: a = 4.573 Å and c = 6.374 Å (Materials Research Society Symposia Proceedings 646 N4.3.1, 2001; COD 1532198). The relaxed volume is 1.9% smaller. In the measured cell, the relaxed fractional coordinates put every atom within 0.01 Å of its measured place."], "notes_on_the_results": {"notes": ["Relaxed VSi₂: space group P6_422, 9 atoms in the primitive cell, 12.59 Å³ per atom, 4.71 g/cm³", "Neighbours: V has 10 Si (4 at 2.50, 4 at 2.61 and 2 at 2.65 Å) and 4 V at 3.10 Å. Si has 5 Si (2 at 2.47, 1 at 2.57 and 2 at 2.65 Å) and 5 V (2 at 2.50, 2 at 2.61 and 1 at 2.65 Å).", "Formation energy: −0.533 eV per atom, from bcc V (space group Im-3m) and Si (space group Fd-3m).", "Magnetism: no moments. No lower state came from starting with parallel or opposed spins.", "Band gap (vdW-DF-cx): none, so it is a metal. The density of states at the Fermi level, averaged over about 0.1 eV, is 0.70 per eV per atom."]}, "run_times": {"this_calculation": ["VASP, vdW-DF-cx single point, 10 runs (9 atoms): from 20 s (288 k-points, light settings) to 98 s (245 k-points, spin-polarised, light settings) on 16 vCPUs, summing to 7.6 min.", "VASP, vdW-DF-cx single point, 4 runs (18 atoms, spin-polarised, light settings): from 50 s to 2.6 min (both of those: 147 k-points) on 32 vCPUs, summing to 7.7 min.", "The learned potential PET-OMat, finite-difference Hessian to precondition DFT's relaxation, 2 runs (9 atoms): 10 to 11 s each on 4 vCPUs (AMD EPYC).", "VASP, vdW-DF-cx relaxation, 2 runs (9 atoms): 89 s (245 k-points, 4 steps) and 2.3 min (567 k-points, 3 steps) on 16 vCPUs.", "VASP, vdW-DF-cx single point with band energies (9 atoms, 486 k-points, bands at 109 k-points): 2.1 min on 16 vCPUs (AMD EPYC).", "Together these used 7.7 vCPU-hours."]}}